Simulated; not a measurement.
{"formula": "BiI3", "space_group": "P-31m", "property": "point defect", "of": {"defect": "Sn on Bi's site"}, "method": {"name": "r²SCAN+rVV10 supercell at one k-point, searched from several starting structures in PBEsol, corrected for its size, and set against HSE06's band edges", "program": "VASP 6.6.1, with our DFT code for the band edges and the permittivity, and pydefect 0.10.1 for the correction", "known_error": "Twenty donors' levels were 0.15 eV from measured ones on average, but the seven deeper than 0.1 eV were 0.4 off and the worst 1.4, and localised holes were up to 0.8 eV too deep; formation energies were 0.5 eV off for Schottky and Frenkel pairs, nearly all in halides, and a like calculation of neutral oxygen vacancies was 0.8 eV off."}, "notes": ["Charges from +1 to −1 were calculated, in a supercell of 48 atoms whose images lie 13.0 Å apart. There, at one mean-value k-point, away from Γ, VASP relaxed nine defect structures with PBEsol, and then, with r²SCAN+rVV10, the best at each charge that the defect held. A relaxation stops, often at its first step in the second functional, once it is predicted to gain under 4 meV more in the first or 8 meV in the second, and that gain is counted. One that runs out of steps may have up to 50 meV left. The size correction (after Kumagai and Oba) uses a static permittivity of 6.0 to 17.3 by axis.", "Only the nearest neighbours are listed, so longer bonds may be left out. In such a compound of Bi, HSE06's gap may be too wide as well as too narrow, and the levels' depths err with it. The edges' error also passes into the formation energies of charged states, and of those with a shallow or localised carrier.", "The remaining notes are on the crystal's structure and ground state.", "Without spin–orbit coupling, the gap in r²SCAN+rVV10 of a compound of Pb, Bi or Po can be far wider than the real one, as it is in PbTe and Bi₂Te₃.", "With spin–orbit coupling a gap in r²SCAN+rVV10 is usually too narrow, so it needn't be nearer the real one than the gap without."], "caution": "Some of these results are doubtful; see the notes after them.", "values": {"host_band_gap_eV": 2.88, "stable_charges": [1, 0, -1], "transition_levels": [{"charges": "+1/0", "above_valence_band_eV": null, "below_conduction_band_eV": null}, {"charges": "0/-1", "above_valence_band_eV": 1.38, "below_conduction_band_eV": 1.5, "kind": "hole localised at the defect"}], "formation_energy_with_fermi_level_at_valence_band_top_eV": {"+1": -0.18, "0": 0.6, "-1": 1.98}, "formation_energy_with_fermi_level_in_mid_gap_eV": 0.54, "growth_for_these_energies": {"chemical_potentials_from_elements_at_0_K_eV": {"Sn": -0.2, "Bi": 0.0}, "in_equilibrium_with": ["elemental Bi", "solid SnI₂ from the Materials Project"]}, "unpaired_electrons": {"+1": 0, "0": 1, "-1": 0}}, "structure": {"cell": {"a": 7.532, "c": 7.001}, "sites": [["Bi", "2c", "1/3", "2/3", 0], ["I", "6k", 0.3336, 0, 0.2572]], "relaxed_in": "r²SCAN+rVV10", "starting_structure": "a calculated one from the Materials Project"}, "ground_state": {"method": "r²SCAN+rVV10", "program": "our DFT code", "energy_above_hull_meV_per_atom": 0, "magnetic_order": "none"}, "notes_on_the_results": {"notes": ["Aligned by the mean electrostatic potential, HSE06's valence-band top lies 0.23 eV below r²SCAN+rVV10's, and its conduction-band bottom 0.10 eV above r²SCAN+rVV10's, whose gap is 2.55 eV with the supercell's settings. These values leave out spin–orbit coupling, which narrows the ground state's gap by 1.29 eV. Unless it is said below, a deep level stays put while those edges move, so its depth changes by that edge's shift.", "The level (+1/0) isn't settled, since if the localised hole comes out too deep, it comes out too near the valence band. The crossing (+1/−1) doesn't depend on that, and lies 1.08 eV above the valence-band top. At the level (0/−1) the hole is localised on a single Sn (one with 6 I neighbours). Its energy is taken from the orbital that it empties, in the distorted cell with that orbital filled, since r²SCAN would spread it out, and moves with the valence-band top from r²SCAN to HSE06. In our tests holes that spread this far over their neighbours came out 0.2 to 0.3 eV too deep in a cell of the usual size.", "At a charge of −1, it has 6 I at 3.15 Å, where Bi had 6 I at 3.09 Å. At a charge of +1, it has 6 I at 2.90 Å, where Bi had 6 I at 3.09 Å. At a charge of 0 the defect has the localised hole. 33% of its orbital is on one Sn, with 58% in all on six I nearby. The Sn's 6 bonds to I, of 3.15 Å, shorten by 0.12 Å.", "By these energies the crystal can't form from I₂ at 1000 K and 1 bar (−1.06 eV for I), so the growth that needs the least of that gas is taken, whether or not it is the best.", "The following capture's numbers are only for information, and aren't settled, since the carrier is loosely trapped, and in GaN such a one's emission came out 0.8 eV too low. At a charge of 0 the defect can capture an electron from the conduction-band bottom, which frees 1.50 eV. The atoms then move, by 4.1 amu^½ Å in mass-weighted distance, and give 0.43 eV to phonons, so the emission peaks at 1.07 eV. Of that relaxation, 0.14 eV is the correction for the cell's size, mostly for the ions' polarisation beyond it. The motion and its forces are only those within the cell. By the forces that set off that motion, the phonons' mean energy is 13 meV, and so the Huang–Rhys factor is 33. That makes the band 0.18 eV wide at half its height in the cold, and 0.35 eV at 300 K. The two states' parabolas cross 0.67 eV up, which is the classical barrier to capture without light. Any error in HSE06's gap passes into these energies.", "By this method a hole also traps itself in the perfect crystal, by 0.34 eV, so no more than the rest of its depth binds it to the defect.", "These numbers aren't settled, and are only for information. Counted from the valence-band top, the runs put the level (+1/0) at 0.78 eV.", "With the Fermi level less than 0.18 eV above the valence-band top, or less than 0.90 eV below the conduction-band bottom, its energy is below zero, so it would form until it had pushed the Fermi level back."]}, "run_times": {"this_property": ["Our DFT code, r²SCAN single point, 2 runs (8 atoms): 8 s (36 k-points) and 12 s (150 k-points) on 4 vCPUs (AMD EPYC).", "Our DFT code, r²SCAN single point with band energies, 3 runs (8 atoms, 36 k-points): from 8 s (bands at 3 k-points) to 15 s (bands at 38 k-points) on 4 vCPUs (AMD EPYC), summing to 34 s.", "Our DFT code, HSE06 single point (8 atoms, 36 k-points): 43 s on 16 vCPUs (AMD EPYC).", "Our DFT code, r²SCAN single point with band energies (8 atoms, 4×4×4 k-mesh, bands at 4 k-points): 11 s on 4 vCPUs (AMD EPYC).", "Our DFT code, r²SCAN DFPT Γ-point phonons, permittivity and Born charges with their ground state (8 atoms, 4×4×4 k-mesh, further k-points of its own for the field's response): 37 s on 16 vCPUs (AMD EPYC).", "pydefect, finite-size charge corrections, 14 runs: 2 to 4 s each on 4 vCPUs, summing to 42 s.", "Its runs, timed or not, include those on the perfect crystal, and any on an element, but not those behind its hull of competing phases."]}}